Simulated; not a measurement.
{"material": "Li(110) on KBr(110) (rock salt structure)", "family": "metal films on oxides and halides", "design": {"metal": "Li(110)", "substrate": "KBr(110)"}, "interface": "Li(110) on KBr(110) (rock salt structure)", "metal_structure": "bcc", "model": "A clean film on a clean face, at 0 K. It is strained to a common cell with at least six of its atoms to a layer, and never to a smaller one or a multiple of that, even where the two lattices match, so it usually meets the face at many different sites. The work of adhesion is the work to part them, or twice the metal's surface energy if that is less. The contact angle follows from it by the Young–Dupré equation.", "method": "r²SCAN+rVV10 with PAW at 450 eV, in the DFT code. The learned potential PET-MAD searched for the face's reconstruction and the film's placing, and DFT relaxed the lowest that it found, with the ceramic's lower half held and the film's outer layers rigid. There is no dipole correction. Each material's crystal and surface energy, and an insulator's band edges, were calculated once beforehand, and aren't among this design's timed runs.", "check_against_measurements": {"summary": "The work of adhesion was compared with published wetting, mostly read at second hand (Harding 1970, Ogino 1973, Li 1992, Gladkikh 2015, and others). Nearly all is of liquid drops, whose works were divided by 0.78, the median ratio of the liquids' measured tensions to the calculated surface energies. On 46 pairs, changes were 0.73 J/m² off, against 0.84 for predicting none, but changes of substrate alone were no better than predicting none, and Fe, Co and Ni on silica came out about 1 J/m² too low. So the least change is supported only for a change of metal. A single contact angle, fitted to all pairs, does better, at 0.60. Pairs that reacted in the laboratory were left out, though some are allowed here, such as Ti on MgO. The angle was not scored, and the height and the barrier are unchecked. Three pairs that were found later, on Y₂O₃ and BaTiO₃, were missed by 0.4 to 0.6 J/m², and leave those figures nearly as they are. Only 16 of the listed crystals were compared, so the rest are unchecked, as are films of Sb, Bi and compounds.", "properties": {"work of adhesion": {"bar": "missed, with an error in a change of 0.73 J/m² where at most 0.45 was allowed, and 73% of signs right where 80% were needed", "least_change_taken_as_resolved": "0.8 J/m²"}}, "failed": {"a work of adhesion's change between two substrates": "an error in a change of 0.68 J/m², against a bar of 0.45 and 0.60 for predicting no change"}}, "warnings": ["A barrier below about 1 eV may be no barrier at all, since r²SCAN's Fermi level stops near its own conduction edge, which lies up to 0.8 eV below HSE06's."], "work_of_adhesion_J_per_m2": 0.34, "work_to_part_J_per_m2": 0.34, "work_to_part_before_sides_relax_J_per_m2": 0.44, "work_to_part_by_PET_MAD_J_per_m2": 0.33, "given_back_as_sides_relax_J_per_m2": {"film": 0.07, "ceramic": 0.03}, "contact_angle_degrees": 112, "metal_surface_energy_J_per_m2": 0.55, "ceramic_surface_energy_mean_of_both_faces_J_per_m2": 0.32, "first_layer_above_highest_ceramic_atom_angstrom": 2.62, "first_layer_to_nearest_ceramic_atom": {"Li–Br": {"least_angstrom": 2.57, "mean_angstrom": 3.58, "film_atoms": 14, "film_atoms_near_the_least": 6, "near_means_within_angstrom": 0.35}, "Li–K": {"least_angstrom": 3.56, "mean_angstrom": 3.84, "film_atoms": 14, "film_atoms_near_the_least": 10, "near_means_within_angstrom": 0.35}}, "in_the_top_angstrom_of_a_cell_of_the_bare_face": "1 Br and 1 K", "area_angstrom2": 120.9, "film_principal_strains": [0.0544, -0.0407], "angle_as_laid_between_film_shortest_in_plane_bond_and_face_shortest_repeat_degrees": 49.7, "k_mesh": [3, 3, 1], "electron_barrier_with_HSE06_edges_eV": 0.86, "ceramic_HSE06_gap_on_its_mesh_eV": 5.69, "barrier_range_over_the_middle_atoms_eV": 0.7, "barrier_definition": "The bulk's HSE06 conduction edge, lined up on the electrostatic potential at the slab's middle atoms, less the slab's r²SCAN+rVV10 Fermi level. The range is the span of those atoms' line-ups. That span is between single sites of a thin, relaxed slab, and isn't the mean's error. In 173 test designs the innermost atoms alone moved the mean by at most about 0.25 eV.", "bulk_HSE06_and_r2SCAN_edges_seconds_on_16_CPUs": 6, "crystals": ["KBr is indexed in Fm-3m, with a = 6.537 Å, as DFT relaxed it. It started from the Crystallography Open Database's entry 9008650, which PET-MAD relaxed first."], "structure_relaxed_by_PET_MAD": {"cell_angstrom": [[9.244, 6.537, 0.0], [-9.244, 6.537, 0.0], [0.0, 0.0, 28.361]], "elements": ["Br", "Br", "Br", "Br", "K", "K", "K", "K", "Br", "Br", "Br", "Br", "K", "K", "K", "K", "Br", "Br", "Br", "Br", "K", "K", "K", "K", "Br", "Br", "Br", "Br", "K", "K", "K", "K", "Li", "Li", "Li", "Li", "Li", "Li", "Li", "Li", "Li", "Li", "Li", "Li", "Li", "Li", "Li", "Li", "Li", "Li", "Li", "Li", "Li", "Li", "Li", "Li", "Li", "Li", "Li", "Li", "Li", "Li", "Li", "Li", "Li", "Li", "Li", "Li", "Li", "Li", "Li", "Li", "Li", "Li", "Li", "Li", "Li", "Li", "Li", "Li", "Li", "Li", "Li", "Li", "Li", "Li", "Li", "Li"], "positions_angstrom": [[-4.618, 9.803, 5.5], [0.005, 3.266, 5.5], [0.005, 9.803, 5.5], [-4.618, 3.266, 5.5], [-4.625, 6.532, 5.529], [-0.003, 13.068, 5.529], [-0.003, 6.532, 5.529], [4.619, 6.532, 5.529], [-2.311, 6.537, 7.754], [-6.933, 6.537, 7.754], [2.311, 6.537, 7.754], [6.933, 6.537, 7.754], [-2.311, 9.805, 7.754], [2.311, 3.268, 7.754], [2.311, 9.805, 7.754], [-2.311, 3.268, 7.754], [4.644, 3.249, 10.164], [-0.035, 3.228, 10.16], [0.004, 9.816, 10.164], [-4.639, 3.265, 10.157], [-4.601, 6.527, 10.063], [-0.013, -0.015, 10.121], [0.001, 6.523, 10.073], [4.641, 6.525, 10.123], [-2.32, 6.553, 12.597], [-6.44, 6.493, 12.94], [2.299, 6.476, 12.417], [6.944, 6.56, 12.879], [-2.276, 9.819, 12.396], [2.298, 3.231, 12.341], [2.305, 9.72, 12.4], [-2.363, 3.28, 12.38], [0.441, 16.66, 15.747], [-1.487, 14.246, 15.223], [-3.419, 12.078, 15.094], [3.905, 16.219, 15.761], [-2.807, 17.144, 15.887], [-4.843, 14.897, 15.67], [-6.796, 12.546, 14.918], [-4.211, 19.785, 14.448], [-6.087, 17.617, 15.699], [-8.217, 15.188, 15.808], [-0.946, 19.459, 14.809], [1.829, 13.813, 15.232], [-9.414, 17.884, 15.663], [-11.525, 15.598, 15.907], [2.104, 16.212, 18.044], [0.142, 13.902, 17.761], [-2.003, 11.645, 17.857], [-3.874, 9.352, 18.182], [-1.182, 16.708, 18.117], [-3.098, 14.408, 17.897], [-5.267, 12.162, 17.662], [-2.528, 19.591, 17.679], [-4.528, 17.199, 18.092], [-6.476, 14.924, 18.038], [-8.553, 12.592, 17.654], [-5.659, 20.036, 17.722], [-7.774, 17.737, 18.017], [-9.787, 15.442, 18.125], [0.553, 17.161, 20.405], [-1.428, 14.827, 20.405], [-3.409, 12.492, 20.405], [3.855, 16.694, 20.405], [-2.748, 17.628, 20.405], [-4.729, 15.294, 20.405], [-6.71, 12.959, 20.405], [-4.069, 20.43, 20.405], [-6.05, 18.095, 20.405], [-8.031, 15.761, 20.405], [-0.768, 19.963, 20.405], [1.874, 14.36, 20.405], [-9.351, 18.562, 20.405], [-11.332, 16.228, 20.405], [2.204, 16.928, 22.861], [0.223, 14.593, 22.861], [-1.758, 12.259, 22.861], [-3.739, 9.924, 22.861], [-1.098, 17.395, 22.861], [-3.078, 15.06, 22.861], [-5.059, 12.726, 22.861], [-2.418, 20.196, 22.861], [-4.399, 17.862, 22.861], [-6.38, 15.527, 22.861], [-8.361, 13.193, 22.861], [-5.72, 20.663, 22.861], [-7.701, 18.328, 22.861], [-9.682, 15.994, 22.861]]}, "structure_relaxed_by_DFT": {"cell_angstrom": [[9.244, 6.537, 0.0], [-9.244, 6.537, 0.0], [0.0, 0.0, 28.361]], "elements": ["Br", "Br", "Br", "Br", "K", "K", "K", "K", "Br", "Br", "Br", "Br", "K", "K", "K", "K", "Br", "Br", "Br", "Br", "K", "K", "K", "K", "Br", "Br", "Br", "Br", "K", "K", "K", "K", "Li", "Li", "Li", "Li", "Li", "Li", "Li", "Li", "Li", "Li", "Li", "Li", "Li", "Li", "Li", "Li", "Li", "Li", "Li", "Li", "Li", "Li", "Li", "Li", "Li", "Li", "Li", "Li", "Li", "Li", "Li", "Li", "Li", "Li", "Li", "Li", "Li", "Li", "Li", "Li", "Li", "Li", "Li", "Li", "Li", "Li", "Li", "Li", "Li", "Li", "Li", "Li", "Li", "Li", "Li", "Li"], "positions_angstrom": [[-4.618, 9.803, 5.5], [0.005, 3.266, 5.5], [0.005, 9.803, 5.5], [-4.618, 3.266, 5.5], [-4.625, 6.532, 5.529], [-0.003, 13.068, 5.529], [-0.003, 6.532, 5.529], [4.619, 6.532, 5.529], [-2.311, 6.537, 7.754], [-6.933, 6.537, 7.754], [2.311, 6.537, 7.754], [6.933, 6.537, 7.754], [-2.311, 9.805, 7.754], [2.311, 3.268, 7.754], [2.311, 9.805, 7.754], [-2.311, 3.268, 7.754], [4.66, 3.257, 10.102], [-0.019, 3.233, 10.119], [0.026, 9.82, 10.131], [-4.628, 3.264, 10.113], [-4.6, 6.529, 10.062], [0.034, -0.01, 10.228], [-0.003, 6.526, 10.093], [4.664, 6.527, 10.151], [-2.352, 6.541, 12.502], [-6.549, 6.561, 12.67], [2.293, 6.488, 12.361], [6.94, 6.538, 12.754], [-2.268, 9.803, 12.368], [2.33, 3.266, 12.317], [2.333, 9.747, 12.416], [-2.347, 3.272, 12.366], [0.428, 16.644, 15.701], [-1.505, 14.246, 15.193], [-3.425, 12.042, 15.068], [3.87, 16.21, 15.735], [-2.843, 17.128, 15.842], [-4.848, 14.863, 15.65], [-6.822, 12.538, 14.884], [-4.288, 19.803, 14.342], [-6.084, 17.549, 15.766], [-8.229, 15.199, 15.77], [-1.004, 19.466, 14.788], [1.831, 13.785, 15.082], [-9.413, 17.894, 15.618], [-11.55, 15.628, 15.855], [2.11, 16.297, 18.043], [0.191, 13.95, 17.707], [-1.979, 11.683, 17.846], [-3.866, 9.393, 18.172], [-1.175, 16.76, 18.1], [-3.07, 14.453, 17.877], [-5.226, 12.195, 17.638], [-2.539, 19.616, 17.651], [-4.51, 17.213, 18.119], [-6.482, 14.948, 18.025], [-8.54, 12.618, 17.614], [-5.676, 20.072, 17.646], [-7.802, 17.752, 18.022], [-9.803, 15.451, 18.104], [0.548, 17.149, 20.412], [-1.433, 14.814, 20.412], [-3.414, 12.48, 20.412], [3.849, 16.682, 20.412], [-2.754, 17.616, 20.412], [-4.735, 15.281, 20.412], [-6.716, 12.947, 20.412], [-4.074, 20.417, 20.412], [-6.055, 18.083, 20.412], [-8.036, 15.748, 20.412], [-0.773, 19.95, 20.412], [1.868, 14.348, 20.412], [-9.357, 18.55, 20.412], [-11.338, 16.215, 20.412], [2.198, 16.915, 22.869], [0.218, 14.581, 22.869], [-1.763, 12.246, 22.869], [-3.744, 9.912, 22.869], [-1.103, 17.382, 22.869], [-3.084, 15.048, 22.869], [-5.065, 12.713, 22.869], [-2.424, 20.184, 22.869], [-4.404, 17.849, 22.869], [-6.385, 15.515, 22.869], [-8.366, 13.18, 22.869], [-5.725, 20.651, 22.869], [-7.706, 18.316, 22.869], [-9.687, 15.982, 22.869]]}, "notes_on_the_results": {"warnings": ["The ceramic's top, from which the height is taken, is at its highest Br, and 0.33 Å above the bare face's. Of the atoms in its outer 1 Å, 3 of 4 Br have risen by 0.11 to 0.36 Å. The rest have kept their heights within 0.1 Å."]}, "run_times": ["search of a film's placings with PET-MAD (88 atoms): 93 s on 16 vCPUs (AMD EPYC).", "r²SCAN+rVV10 relaxation of a slab, 5 runs (32 to 88 atoms): 20 to 712 s each on 16 vCPUs (AMD EPYC, Intel Xeon).", "r²SCAN+rVV10 levels of a slab (88 atoms): 164 s on 16 vCPUs (Intel Xeon)."]}